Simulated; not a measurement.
{"property": "hyperfine couplings of a paramagnetic defect, as ESR and ENDOR would see them", "host": "monoclinic ZrO₂", "formula": "ZrO2", "defect": "Hf on a site of Zr next to Y on a site of Zr", "symbol": "Hf_Zr–Y_Zr", "charge": 1, "spin_S": "1", "method": "Every coupling is calculated by DFT, and not measured, in the plane-wave PAW program VASP 6.6.1 (a patched build), with the tensors as in Szász, Hornos, Marsman and Gali (Phys. Rev. B 88, 075202). Each is under its method's name: the screened hybrid HSE06; DD-PBE0, an unscreened hybrid with a share of 1/ε∞ = 0.206 of exact exchange (with ε∞ from r²SCAN in our DFT code); the meta-GGA r²SCAN; or the GGA PBEsol. With less exact exchange a trapped carrier tends to spread further. The cell has 144 sites, on r²SCAN's lattice from our DFT code, with the Γ point alone, a cutoff of 400 eV and the PAW files Hf_sv, O, Y_sv and Zr_sv_GW. The starting structure and the spin came from an earlier search over sites, shapes and spins, in r²SCAN and HSE06 in our DFT code. HSE06 relaxed it at that spin, aiming at forces under 0.05 eV/Å. Each method was then made self-consistent at that one structure and spin, from HSE06's orbitals. The contact term includes VASP's perturbative term for the core's polarisation at O, which VASP finds with a GGA's potential in every method. It leaves out the frozen core's polarisation at Hf, Y and Zr. No quadrupole coupling is given for Hf, as the field gradient there depends too much on the PAW file or on spin–orbit coupling. No zero-field splitting is given, since this method can't give one for spins on heavier atoms or on separate anions. The calculation is scalar-relativistic, with no spin–orbit coupling, and so has no g shift and no orbital term. It has no vibrations either. Nuclear spins, moments and abundances are from EasySpin's table, after Stone (IAEA INDC(NDS)-0658 and 0650).", "lab_check": "For nuclei other than transition-metal guests' own, the method passed its check against 73 measured couplings of 45 centres: HSE06's median error in a coupling's size was 7%, with 65 within 30%. DD-PBE0's was 7%, r²SCAN's 10% and PBEsol's 19%. HSE06's median error in 16 measured quadrupole couplings' sizes was 8%, and 58 of 71 centres had the point group of their source's model. Signs weren't checked, and many of the measured values were read from abstracts or from others' tables. Another 8 measured centres have no finished calculation.", "known_error": "In tests in HSE06 on a few centres, the largest coupling of the atom with the most spin changed by up to 7% in a cell twice as large (5 centres, in SiC, AlN, Si₃N₄ and HfO₂), by up to 3% with a higher cutoff and finer grids (9 centres), and by under 1% when relaxed further (10). In the first two of those tests, weaker couplings changed by up to 11% and 6%. All of those were at the Γ point. For five more centres in smaller cells of InGaZnO₄, In₂O₃ and ZnO, three of them at a mean-value point, the higher cutoff and finer grids changed none by over 4%. In narrower gaps the spin reaches further, and the errors are larger: for Se⁺ in Si, in PBEsol, 512 sites on a mesh changed the nearest Si's coupling by about 20%, and a weaker one by over a factor of two. Each PAW file was tested on a few small radicals or free ions, against all-electron X2C in PySCF in the same functional, with the coupling's operator by our own code. Each isotope below has VASP's error in a for the worst test with s-like spin, and for the worst with pure p or d spin, whose a comes from polarisation alone, where there was such a test. Those errors are percentages of the all-electron HSE06 value, and a positive one lies on the side away from zero. With p or d spin, much of r²SCAN's and PBEsol's difference from HSE06 in a is this error in the core's treatment, so b and the atoms' spins compare the functionals more fairly. The field gradients weren't tested in that way. Quadrupole couplings of B, Zn, Ga, Ge and In may be somewhat off. Searching 61 defects again, with three times the random moves, found a lower state at 7 of their 183 stable charges (4%).", "definitions": "Couplings are for H = S·A·I, with the state's whole spin S, and include the sign of the isotope's magnetic moment. The isotropic part a is the contact term. The axial part b is half of the dipolar principal value of largest size, so an axial tensor has a + 2b along its axis and a − b across it. At g = 2, 28.0 MHz splits a line by 1 mT. Vzz is the electric field gradient's principal value of largest size, and η is |Vxx − Vyy|/|Vzz|. In the methods other than HSE06, b and Vzz are from the principal values whose axes lie nearest to HSE06's. An atom's spin is the net spin, in electrons, of all the space that is nearer to it than to any other atom, so a vacancy's is shared among its neighbours. The parts by angular momentum are those within its PAW sphere, which misses much of a diffuse orbital and can take in some of a neighbour's. Places are in Å from the defect's middle. They and the axes are in the Cartesian frame of the primitive cell below. A small v is a vacancy.", "notes": ["A small a of Zr is rough, and wasn't used in finding the point group. The couplings were calculated with VASP's fine grid doubled. "], "structure_in_HSE06": {"in_words": "One Hf lies on a 7-fold site of Zr, with 7 O at 2.04 to 2.26 Å. One Y lies on a 7-fold site of Zr, with 7 O at 2.17 to 2.37 Å. Those two atoms are 3.50 Å apart.", "atoms_as_element_x_y_z_spin": ["Hf -1.33 -0.19 1.12 0.00", "Y 1.33 0.19 -1.12 -0.01", "O -2.51 -1.68 1.86 0.00", "O -3.03 0.92 0.83 0.00", "O 0.16 -1.37 0.16 0.00", "O -2.08 -0.84 -0.78 0.00", "O -0.66 1.29 2.56 0.00", "O 2.62 1.78 -1.83 0.04", "O 0.61 -1.32 -2.56 0.00", "O -0.21 1.41 0.00 0.01", "O -0.18 -1.24 2.76 0.00", "O 3.04 -1.14 -0.46 0.49", "O 0.19 1.34 -2.78 0.00", "O 2.29 1.03 0.87 0.83", "O 2.56 -1.50 1.72 0.52"]}, "spin_on_all_atoms_by_element": {"HSE06": {"Hf": 0.0, "O": 2.07, "Y": -0.01, "Zr": -0.07}, "DD-PBE0": {"Hf": 0.0, "O": 2.07, "Y": -0.01, "Zr": -0.06}, "r²SCAN": {"Hf": 0.0, "O": 2.08, "Y": -0.01, "Zr": -0.07}, "PBEsol": {"Hf": 0.0, "O": 2.06, "Y": -0.01, "Zr": -0.06}}, "isotopes": {"⁸⁹Y": {"I": "1/2", "γ/2π_MHz/T": -2.095, "natural_abundance_percent": 100.0, "tests_on_radicals": {"with pure d spin": "none", "with s-like spin": {"all_electron_a_in_HSE06_MHz": -782, "VASP's_error_percent": {"HSE06": 3, "r²SCAN": 4, "PBEsol": 3}}, "VASP's_error_in_b_in_HSE06_percent": 8}}, "¹⁷⁷Hf": {"I": "7/2", "γ/2π_MHz/T": 1.728, "Q_barn": 3.37, "natural_abundance_percent": 18.6, "tests_on_radicals": {"with pure d spin": "none", "with s-like spin": {"all_electron_a_in_HSE06_MHz": 511, "VASP's_error_percent": {"HSE06": 10, "r²SCAN": 10, "PBEsol": 12}}, "VASP's_error_in_b_in_HSE06_percent": -7}}, "¹⁷O": {"I": "5/2", "γ/2π_MHz/T": -5.774, "Q_barn": -0.0256, "natural_abundance_percent": 0.038, "tests_on_radicals": {"with s-like spin": {"all_electron_a_in_HSE06_MHz": -275, "VASP's_error_percent": {"HSE06": 3, "r²SCAN": 15, "PBEsol": 6}}, "with pure p spin": {"all_electron_a_in_HSE06_MHz": -58.8, "VASP's_error_percent": {"HSE06": 5, "r²SCAN": 69, "PBEsol": 19}}, "VASP's_error_in_b_in_HSE06_percent": 2}}, "⁹¹Zr": {"I": "5/2", "γ/2π_MHz/T": -3.975, "Q_barn": -0.176, "natural_abundance_percent": 11.22, "tests_on_radicals": {"with pure d spin": {"all_electron_a_in_HSE06_MHz": 241, "VASP's_error_percent": {"HSE06": 16, "r²SCAN": 58}}, "with s-like spin": {"all_electron_a_in_HSE06_MHz": -255, "VASP's_error_percent": {"HSE06": -12, "r²SCAN": -9, "PBEsol": -10}}, "VASP's_error_in_b_in_HSE06_percent": 0}}}, "about_the_shells": "No symmetry was imposed on the runs. The approximate point group has those of the crystal's operations that keep the nearby atoms within 0.07 Å (0.2 Å in a flexible network, if its bonds match), and the main spins and their couplings within 15%, in HSE06 or on a mesh if one was run. Spins and tensors are averaged over it, since the supercell and its k-point often have less symmetry than the defect. Where they split like nuclei by more than that, the group found is too low. A shell is the nuclei of one element that lie about as far from the defect's middle and whose principal values match within about 5% of the largest, by symmetry or by chance. Its values are their mean, and its place, neighbours and axis are those of one of them. Only the defect's own atoms, those with the most spin and the most strongly coupled are given, and none that lies nearly as close to the defect's image in the next cell. The values are for one frozen structure, whose spin can be gathered on fewer atoms than ESR finds. A real centre that hops or tunnels between like distortions shows their average, and one on another of the host's sites may differ.", "approximate_point_group": "C1", "shells": [{"nucleus": "⁸⁹Y", "count": 1, "role": "the defect's own", "place_Å": "1.33 0.19 -1.12", "from_the_nearest_atom_with_the_most_spin_Å": 2.37, "neighbours": "7 O at 2.17 to 2.37 Å", "spin_on_each_atom": {"HSE06": -0.006, "DD-PBE0": -0.006, "r²SCAN": -0.007, "PBEsol": -0.005}, "spin_in_its_sphere_in_HSE06": {"s": -0.001, "p": -0.004, "d": -0.009, "f": 0.001}, "isotropic_a_MHz": {"HSE06": 2.59, "DD-PBE0": 2.47, "r²SCAN": 2.72, "PBEsol": 2.21}, "axial_b_MHz": {"HSE06": -0.22, "DD-PBE0": -0.22, "r²SCAN": -0.24, "PBEsol": -0.21}, "principal_values_in_HSE06_MHz": [2.93, 2.68, 2.15], "axis_of_b_in_HSE06": "0.85 -0.39 -0.36"}, {"nucleus": "¹⁷⁷Hf", "count": 1, "role": "the defect's own", "place_Å": "-1.33 -0.19 1.12", "from_the_nearest_atom_with_the_most_spin_Å": 3.83, "neighbours": "7 O at 2.04 to 2.26 Å", "spin_on_each_atom": {"HSE06": 0.0, "DD-PBE0": 0.0, "r²SCAN": -0.001, "PBEsol": 0.0}, "isotropic_a_MHz": {"HSE06": 0.01, "DD-PBE0": -0.01, "r²SCAN": -0.08, "PBEsol": -0.25}, "axial_b_MHz": {"HSE06": 0.04, "DD-PBE0": 0.04, "r²SCAN": 0.04, "PBEsol": 0.03}, "principal_values_in_HSE06_MHz": [0.1, -0.05, 0.0]}, {"nucleus": "¹⁷O", "count": 1, "role": "the one with the most spin in HSE06", "place_Å": "2.29 1.03 0.87", "neighbours": "2 Zr at 2.18 to 2.20 Å and 1 Y at 2.37 Å", "spin_on_each_atom": {"HSE06": 0.828, "DD-PBE0": 0.799, "r²SCAN": 0.712, "PBEsol": 0.541}, "spin_in_its_sphere_in_HSE06": {"s": 0.011, "p": 0.659}, "isotropic_a_MHz": {"HSE06": -21.7, "DD-PBE0": -19.8, "r²SCAN": -41.3, "PBEsol": -9.6}, "core's_part_of_a_in_HSE06_MHz": 51.9, "axial_b_MHz": {"HSE06": -61.2, "DD-PBE0": -59.3, "r²SCAN": -53.5, "PBEsol": -39.6}, "principal_values_in_HSE06_MHz": [-144, 39.9, 39.1], "axis_of_b_in_HSE06": "0.48 0.76 -0.44", "quadrupole_coupling_eQVzz/h_MHz": {"HSE06": -14.7, "DD-PBE0": -14.2, "r²SCAN": -12.6, "PBEsol": -8.96}, "η_in_HSE06": 0.27}, {"nucleus": "¹⁷O", "count": 1, "place_Å": "3.04 -1.14 -0.46", "from_the_nearest_atom_with_the_most_spin_Å": 2.65, "neighbours": "2 Zr at 2.12 to 2.14 Å, 1 O at 2.26 Å and 1 Y at 2.26 Å", "spin_on_each_atom": {"HSE06": 0.487, "DD-PBE0": 0.482, "r²SCAN": 0.461, "PBEsol": 0.423}, "spin_in_its_sphere_in_HSE06": {"s": 0.011, "p": 0.408}, "isotropic_a_MHz": {"HSE06": -33.0, "DD-PBE0": -30.6, "r²SCAN": -42.3, "PBEsol": -21.3}, "core's_part_of_a_in_HSE06_MHz": 32.6, "axial_b_MHz": {"HSE06": -38.1, "DD-PBE0": -37.6, "r²SCAN": -36.0, "PBEsol": -31.9}, "principal_values_in_HSE06_MHz": [-109, 5.65, 4.56], "axis_of_b_in_HSE06": "-0.32 -0.42 0.85", "quadrupole_coupling_eQVzz/h_MHz": {"HSE06": -8.72, "DD-PBE0": -8.62, "r²SCAN": -8.24, "PBEsol": -7.35}, "η_in_HSE06": 0.17}, {"nucleus": "¹⁷O", "count": 1, "place_Å": "2.56 -1.50 1.72", "from_the_nearest_atom_with_the_most_spin_Å": 2.68, "neighbours": "3 Zr at 2.09 to 2.40 Å and 1 O at 2.26 Å", "spin_on_each_atom": {"HSE06": 0.525, "DD-PBE0": 0.523, "r²SCAN": 0.516, "PBEsol": 0.496}, "spin_in_its_sphere_in_HSE06": {"s": 0.012, "p": 0.452}, "isotropic_a_MHz": {"HSE06": -33.7, "DD-PBE0": -31.2, "r²SCAN": -44.9, "PBEsol": -22.2}, "core's_part_of_a_in_HSE06_MHz": 36.7, "axial_b_MHz": {"HSE06": -35.2, "DD-PBE0": -34.2, "r²SCAN": -31.7, "PBEsol": -26.8}, "principal_values_in_HSE06_MHz": [-104, 9.33, -6.41], "axis_of_b_in_HSE06": "-0.19 0.11 0.98", "quadrupole_coupling_eQVzz/h_MHz": {"HSE06": -7.48, "DD-PBE0": -7.26, "r²SCAN": -6.51, "PBEsol": -5.51}, "η_in_HSE06": 0.24}, {"nucleus": "¹⁷O", "count": 1, "place_Å": "2.64 3.50 1.81", "from_the_nearest_atom_with_the_most_spin_Å": 2.67, "neighbours": "3 Zr at 2.07 to 2.17 Å", "spin_on_each_atom": {"HSE06": 0.058, "DD-PBE0": 0.066, "r²SCAN": 0.08, "PBEsol": 0.092}, "spin_in_its_sphere_in_HSE06": {"s": 0.002, "p": 0.052}, "isotropic_a_MHz": {"HSE06": -4.82, "DD-PBE0": -4.72, "r²SCAN": -6.83, "PBEsol": -3.47}, "core's_part_of_a_in_HSE06_MHz": 4.26, "axial_b_MHz": {"HSE06": -5.08, "DD-PBE0": -5.64, "r²SCAN": -6.62, "PBEsol": -7.08}, "principal_values_in_HSE06_MHz": [-15.0, 0.3, 0.21], "axis_of_b_in_HSE06": "-0.21 0.82 0.54", "quadrupole_coupling_eQVzz/h_MHz": {"HSE06": 0.84, "DD-PBE0": 0.91, "r²SCAN": 1.03, "PBEsol": 1.06}, "η_in_HSE06": 0.88}, {"nucleus": "⁹¹Zr", "count": 1, "place_Å": "4.08 -0.18 1.15", "from_the_nearest_atom_with_the_most_spin_Å": 2.18, "neighbours": "7 O at 2.09 to 2.18 Å", "spin_on_each_atom": {"HSE06": -0.035, "DD-PBE0": -0.033, "r²SCAN": -0.032, "PBEsol": -0.023}, "spin_in_its_sphere_in_HSE06": {"s": -0.006, "p": -0.002, "d": -0.026}, "isotropic_a_MHz": {"HSE06": 12.2, "DD-PBE0": 12.0, "r²SCAN": 11.1, "PBEsol": 9.11}, "axial_b_MHz": {"HSE06": 0.22, "DD-PBE0": 0.2, "r²SCAN": 0.19, "PBEsol": 0.19}, "principal_values_in_HSE06_MHz": [12.6, 12.1, 11.8], "axis_of_b_in_HSE06": "-0.23 0.81 0.54", "quadrupole_coupling_eQVzz/h_MHz": {"HSE06": 22.9, "DD-PBE0": 22.5, "r²SCAN": 21.7, "PBEsol": 20.4}, "η_in_HSE06": 0.94}, {"nucleus": "¹⁷O", "count": 1, "place_Å": "2.62 1.78 -1.83", "from_the_nearest_atom_with_the_most_spin_Å": 2.83, "neighbours": "2 Zr at 2.01 to 2.14 Å and 1 Y at 2.17 Å", "spin_on_each_atom": {"HSE06": 0.036, "DD-PBE0": 0.041, "r²SCAN": 0.056, "PBEsol": 0.072}, "spin_in_its_sphere_in_HSE06": {"s": 0.001, "p": 0.034}, "isotropic_a_MHz": {"HSE06": -3.58, "DD-PBE0": -3.5, "r²SCAN": -5.21, "PBEsol": -2.96}, "core's_part_of_a_in_HSE06_MHz": 2.72, "axial_b_MHz": {"HSE06": -2.88, "DD-PBE0": -3.2, "r²SCAN": -4.14, "PBEsol": -4.82}, "principal_values_in_HSE06_MHz": [-9.34, -1.25, -0.14], "axis_of_b_in_HSE06": "-0.20 0.03 0.98", "quadrupole_coupling_eQVzz/h_MHz": {"HSE06": -0.77, "DD-PBE0": -0.8, "r²SCAN": -0.91, "PBEsol": -1.02}, "η_in_HSE06": 0.55}], "agreement_between_methods": {"about": "Each is against HSE06. The overlap is 1 − Σ|s − s′|/Σ(|s| + |s′|) over all atoms, and is 1 where their spins are the same. The counts and the mean are over the shells above that have a principal value of 5 MHz or more in HSE06, and the mean is of the changes' sizes, in the principal value whose axis lies nearest to that of HSE06's largest. DD-PBE0 has nearly HSE06's share of exact exchange in this host, so their agreement is little test.", "DD-PBE0": {"overlap_of_the_atoms'_spins": 0.98, "shells_with_the_same_sign_of_a": "6 of 6", "same_strongest_shell": true, "mean_change_in_the_largest_principal_value_percent": 4}, "r²SCAN": {"overlap_of_the_atoms'_spins": 0.93, "shells_with_the_same_sign_of_a": "6 of 6", "same_strongest_shell": true, "mean_change_in_the_largest_principal_value_percent": 17}, "PBEsol": {"overlap_of_the_atoms'_spins": 0.82, "shells_with_the_same_sign_of_a": "6 of 6", "same_strongest_shell": true, "mean_change_in_the_largest_principal_value_percent": 27}}, "host_crystal": {"space_group": "P2_1/c", "primitive_cell_Å": ["5.1534 0.0000 -0.0098", "0.0000 5.2249 0.0000", "-0.8617 0.0000 5.2606"], "supercell_matrix": [[-1, -2, -1], [1, -2, 1], [-2, 1, 1]], "nearest_image_Å": 12.5}, "run_times": ["a rough start in PBEsol or PBEsol+U, an HSE06 relaxation, and the couplings in HSE06 and then in the three other methods, in VASP (144 atoms): 10,413 s on 16 vCPUs (AMD EPYC)."]}